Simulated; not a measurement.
{"formula": "ZnReF6", "space_group": "R-3", "property": "band gap and magnetic moments under pressure", "method": {"name": "r²SCAN, from cells of slightly less and more volume with the shape and atoms relaxed, at 0 K", "program": "dft", "known_error": "In our tests of r²SCAN on nine mostly stiff crystals without moments, the gap's dE/d ln V was on average 1.0 eV from the measured one and its dE/dP 7 meV per GPa, though a soft crystal's error per GPa can be many times that, and those tests say nothing of a magnet's slopes."}, "notes": ["The slopes leave out spin–orbit coupling, which can change them.", "The remaining notes are on the crystal's structure and ground state.", "With spin–orbit coupling a gap in r²SCAN is usually too narrow, so it needn't be nearer the real one than the gap without.", "The magnetic orders were compared without spin–orbit coupling, which is strong on Re, and can change which is lowest.", "r²SCAN can choose the wrong magnetic order, or give one to a crystal that really has none."], "caution": "Some of these results are doubtful; see the notes after them.", "values": {"gap_slope_with_pressure_meV_per_GPa": -16.5, "gap_slope_with_log_volume_eV": 0.42, "least_direct_gap_slope_with_log_volume_eV": 0.04, "log_moment_slope_with_log_volume": 0.02, "hydrostatic_bulk_modulus_GPa": 25.4}, "structure": {"cell": {"a": 5.08, "c": 13.919}, "sites": [["Zn", "3a", 0, 0, 0], ["Re", "3b", 0, 0, 0.5], ["F", "18f", 0.0059, 0.3688, 0.2488]], "relaxed_in": "r²SCAN", "starting_structure": "a calculated one, made by putting other elements into a structure from the Materials Project or the Crystallography Open Database and relaxing it with the learned potential PET-OMat"}, "ground_state": {"method": "r²SCAN", "program": "dft", "energy_above_hull_meV_per_atom": 0, "band_gap_eV": 2.55, "band_gap_with_spin_orbit_eV": 2.25, "magnetic_order": "antiferromagnetic"}, "notes_on_the_results": {"notes": ["With 2% less and more volume (steps of 0.02 in ln V), and the shape and atoms relaxed, in the same magnetic order, the pressure changes by +0.55 and −0.46 GPa, which is a bulk modulus of 25.4 GPa. Each 1% of volume changes a by 0.54% and c by −0.08%.", "The r²SCAN gap changes by −8 meV when squeezed and by +9 meV when stretched, so dE/d ln V is 0.42 eV and dE/dP is −16.5 meV per GPa.", "The least direct gap changes by 0 meV when squeezed and by +2 meV when stretched, so its dE/d ln V is 0.04 eV and its dE/dP is −1.4 meV per GPa. The two sides differ, so that slope is rough.", "The integral of the spin density's size, which is 0.39 μB per atom, changes by −0.04% when squeezed and by +0.04% when stretched, so d ln m/d ln V is 0.02.", "A slope of under 1 eV in the volume is within the method's error, so even its sign is unsure.", "The remaining notes are on the crystal's structure and ground state.", "Without a U, the gap in r²SCAN of a compound with moments on an open d shell can be several times too narrow."]}, "run_times": {"this_property": ["r²SCAN relaxation in a fixed cell, 9 runs (16 atoms, 192 k-points, spin-polarised): from 16 s to 2.1 min (both of those: 3 steps) on 16 vCPUs, summing to 6.1 min.", "r²SCAN single point with band energies, 3 runs (16 atoms, 192 k-points, bands at 88 k-points, spin-polarised): 25 to 29 s each on 16 vCPUs (Intel Xeon), summing to 81 s.", "Together these used 2.0 vCPU-hours."]}}